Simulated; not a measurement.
{"formula": "CsCmTe2", "space_group": "R-3m", "property": "band gap", "method": {"name": "HSE06, without phonons or spin–orbit coupling, but for the values that name the coupling", "program": "dft", "known_error": "We have no test on such magnets, and in our tests on four magnetic dioxides of actinides HSE06 missed the measured gap by 0.3 eV on average."}, "notes": ["Whether the gap is direct is judged in the zone of the magnetic cell, which is twice as large as the crystal's primitive cell and folds its bands.", "That is with the moments along c, and is only an estimate, since a magnet's band edges may be other states in the two methods.", "The remaining notes are on the crystal's structure and ground state.", "Nearly all the compounds of Cm from which the hull is built are copies of like elements' compounds, so a missing competing phase is likelier than usual.", "r²SCAN+rVV10 can choose the wrong magnetic order, or give one to a crystal that really has none."], "structure": {"cell": {"a": 4.579, "c": 26.592}, "sites": [["Cs", "3a", 0, 0, 0], ["Cm", "3b", 0, 0, 0.5], ["Te", "6c", 0, 0, 0.2314]], "relaxed_in": "r²SCAN+rVV10", "starting_structure": "a guess, made by putting other elements into another crystal's structure, with its cell estimated from like compounds, by learned potentials and a fit to DFT's volumes"}, "values": {"band_gap_eV": 1.97, "gap_type": "indirect", "least_direct_gap_eV": 2.08, "band_gap_with_spin_orbit_eV": 1.71}, "ground_state": {"method": "r²SCAN+rVV10", "program": "dft", "energy_above_hull_meV_per_atom": 0, "band_gap_eV": 1.64, "band_gap_with_spin_orbit_eV": 1.38, "magnetic_order": "antiferromagnetic"}, "notes_on_the_results": {"notes": ["The gap with spin–orbit coupling is HSE06's, less the 0.26 eV that the coupling takes from the gap in r²SCAN+rVV10 on this structure."]}, "run_times": {"this_property": ["HSE06 single point with band energies (8 atoms, 25 k-points, bands at 6 k-points, spin-polarised): 3.8 min on 16 vCPUs (AMD EPYC).", "PBEsol+U single point (8 atoms, 10 k-points, spin-polarised): 8 s on 4 vCPUs (Intel Xeon).", "HSE06 single point (8 atoms, 25 k-points, spin-polarised): 63 s on 16 vCPUs (AMD EPYC).", "Together these used 78 vCPU-minutes."]}}